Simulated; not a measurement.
{"material": "amorphous SiO₂/largely crystalline HfO₂ with an oxide layer of 75% Lu and 25% Ho", "family": "dipole layers between amorphous silica and largely crystalline hafnia", "design": {"dopant": "Ho", "codopant": "Lu", "share": 75}, "added_cations_1e14_per_cm2": {"Ho": 1.81, "Lu": 5.44}, "method": "Learned potentials made this structure. NEP89 quenched the two films, and PET-MAD relaxed them, and then, with every mass set to 25 u, melted the middle of the stack at 5000 K, held it at 3200 K for 4.5 ps, cooled it to 1400 K in 9 ps and then to 100 K, and relaxed it. r²SCAN in our DFT code at 500 eV (PAW, Γ point, dipole correction) then relaxed it for up to 12 steps, towards 0.12 eV/Å. Atoms tagged 0 stayed where the potentials put them, and those tagged 2 moved as one body. The undoped stacks' and crystalline oxides' values were calculated beforehand in our DFT code, with the same PAW files. A threshold shift is the vacuum step of a blank, which is the same stack with a layer of HfO₂, less this stack's. The learned potential is poor for open 4f shells, so it melted Y in place of Ho, and only the DFT relaxation tells the two apart. There Ho is trivalent, with its 4f electrons held in the core, so their levels are left out of the gap.", "check_against_measurements": "This method missed its check: for six elements, differences between mean shifts were 0.32 V off, where 0.25 was allowed and predicting no change gives 0.44. That supports a large change's direction, and not its size. The other quantities are unchecked. No measured shift was compared for Ho. No measured shift was compared for Lu.", "limits": "There is no silicon channel, gate metal or fixed charge, and the layer was put at the interface by hand. The potentials have no explicit long-range electrostatics. PET-MAD's energies favour large dipoles more than r²SCAN's do, so it probably exaggerates differences between layers. The slab's free faces can set its gap. The melt's height is fixed by an assumed volume for each oxide, which the added thickness mostly repeats.", "note": "This is one small glass. Its step scatters from glass to glass by 0.6 to 1.2 V, depending on the layer, so only the mean of many is a prediction. A state's shares are as our DFT code divides it among the atoms, and another division would give other shares.", "caution": "Some of these results are doubtful; see the notes after them.", "zero_of_the_shifts": "The blank only adds HfO₂ to HfO₂, which should shift nothing, yet its vacuum step lies 0.26 ± 0.05 V from that of the stack with no layer, for an unknown cause. So the zero of these shifts is unsure by about that much, and those from the blank were mostly more negative than the measured ones. This layer's mean shift is negative from the blank and positive from the stack with no layer, so the calculation doesn't show which way it moves a threshold.", "threshold_shift_of_all_cells_V": {"mean": -0.136, "standard_error": 0.077, "cells": 128, "mean_from_the_stack_with_no_layer": 0.129}, "r2SCAN": {"vacuum_step_hafnia_less_silica_eV": -2.21, "slab_gap_eV": 3.521, "highest_filled_state_shares": {"Si": 0.02, "O": 0.93, "Hf": 0.0, "Lu": 0.04, "Ho": 0.0}, "lowest_empty_state_shares": {"Si": 0.01, "O": 0.52, "Hf": 0.28, "Lu": 0.17, "Ho": 0.01}, "threshold_shift_V": 0.684, "largest_force_left_eV_per_angstrom": 0.097, "dopants": {"Ho": {"effective_coordination_number": 5.09, "oxygen_bond_angstrom": 2.289, "share_of_its_oxygens_on_Si": 0.4, "share_of_its_oxygens_on_Hf": 0.6}, "Lu": {"effective_coordination_number": 4.91, "oxygen_bond_angstrom": 2.188, "share_of_its_oxygens_on_Si": 0.46, "share_of_its_oxygens_on_Hf": 0.58}}, "Si_O_Si_bridges": 41, "oxygens_on_one_Si": 14, "O_O_bonds": 0}, "structure_from_the_learned_potentials": {"cell_angstrom": [10.5, 10.5, 29.0], "elements": "Si Si O O Si O Si O Si Si O O O O O O Si O O Si O O Si O O O O O Si O O O O Si O O Si Si O O Si O Si Si O O Si Si O O O O O O Si O O O O O O O Si O O Si O Si Si O O Si O O O Hf Hf O Hf Hf O Hf Hf O O O O O O Hf O O O O O O O O O Hf Hf O O O Hf Hf O O O Hf O O O O Hf O Hf O O Hf Hf O Hf Hf Hf Hf O O O O O Hf O Hf O O O O O Hf O O O Hf Lu O O O Lu O Lu O Lu Lu O O O Lu O O O O Ho Ho", "tags": "10101111000111100010000110110000000110011110001110101001110001100001000111221222111212212211122122212112111212222121112212112121112222112121112211111111111111111111", "positions_angstrom": [[0.534, 3.887, 13.631], [3.743, 7.962, 6.079], [1.05, 8.134, 14.843], [6.683, 7.696, 7.974], [10.192, 4.8, 10.857], [1.174, 7.84, 9.387], [7.734, 9.647, 10.682], [2.713, 5.627, 9.142], [7.82, 4.75, 7.132], [2.595, 2.684, 7.408], [5.491, 1.182, 6.245], [0.18, 10.027, 13.123], [1.924, 4.026, 14.51], [7.222, 9.151, 12.163], [6.372, 9.591, 9.777], [7.615, 5.301, 8.65], [2.109, 6.927, 8.388], [10.08, 1.79, 8.245], [6.144, 6.504, 10.468], [6.416, 6.373, 8.858], [4.412, 10.348, 8.207], [3.906, 3.559, 7.727], [4.159, 0.345, 6.671], [9.209, 7.577, 13.806], [4.009, 5.88, 12.223], [9.396, 4.462, 6.968], [5.031, 0.038, 12.962], [4.486, 0.866, 10.602], [6.806, 7.455, 6.362], [1.114, 6.364, 7.256], [6.284, 1.548, 8.742], [2.072, 2.208, 8.844], [2.573, 7.153, 5.227], [4.028, 4.717, 8.848], [5.128, 5.672, 8.195], [0.265, 3.95, 9.624], [10.026, 7.76, 9.489], [6.64, 1.864, 7.176], [7.368, 5.939, 6.106], [9.624, 4.34, 14.366], [1.245, 0.766, 13.393], [0.692, 4.713, 12.208], [10.241, 8.833, 14.18], [9.496, 8.738, 6.434], [3.752, 9.564, 5.779], [1.523, 3.654, 6.735], [4.03, 1.053, 12.146], [0.549, 2.333, 9.43], [4.678, 4.27, 10.256], [0.493, 5.216, 5.039], [8.837, 4.166, 11.532], [6.892, 3.44, 6.899], [0.335, 2.221, 13.342], [9.544, 8.254, 7.995], [1.056, 6.641, 5.664], [9.86, 6.308, 10.301], [9.019, 8.679, 10.373], [0.222, 1.651, 10.814], [3.296, 7.754, 7.643], [2.926, 1.389, 6.518], [8.011, 1.134, 6.779], [8.119, 0.678, 10.686], [6.567, 10.143, 13.264], [10.473, 7.84, 5.482], [5.292, 7.533, 5.746], [9.605, 1.288, 6.751], [10.063, 10.273, 6.369], [5.404, 0.339, 9.384], [0.107, 3.94, 6.031], [7.954, 8.522, 5.892], [10.096, 2.412, 5.642], [5.242, 5.39, 11.332], [6.526, 9.265, 14.647], [5.965, 5.771, 20.313], [1.895, 4.079, 22.144], [8.615, 0.578, 23.526], [2.256, 4.199, 16.651], [4.613, 7.584, 21.951], [3.368, 0.58, 23.536], [6.029, 2.33, 22.425], [3.056, 9.312, 16.608], [2.177, 0.63, 16.835], [7.368, 9.968, 18.925], [9.866, 4.082, 21.94], [2.516, 0.782, 18.975], [9.865, 0.581, 21.944], [4.664, 2.334, 23.902], [3.678, 8.939, 19.621], [4.614, 0.584, 21.948], [0.782, 5.83, 22.426], [1.048, 7.66, 18.243], [6.503, 6.493, 14.674], [0.647, 2.336, 20.303], [9.863, 7.582, 21.941], [1.894, 7.582, 22.146], [5.748, 1.013, 15.62], [9.912, 2.333, 23.9], [7.472, 9.331, 23.95], [7.472, 5.826, 23.955], [1.902, 7.378, 16.422], [6.029, 9.33, 22.428], [7.396, 9.626, 16.988], [2.64, 4.202, 18.779], [2.222, 2.331, 23.961], [2.19, 7.67, 19.88], [0.345, 0.504, 19.5], [3.434, 5.975, 16.261], [2.223, 9.331, 23.96], [0.392, 0.325, 17.542], [3.367, 7.58, 23.537], [7.144, 0.58, 22.134], [4.614, 4.088, 21.95], [1.894, 0.58, 22.147], [7.644, 2.664, 16.643], [0.781, 2.33, 22.429], [5.027, 2.406, 20.086], [4.505, 4.364, 19.732], [7.764, 6.03, 16.793], [9.913, 9.327, 23.9], [8.618, 7.577, 23.527], [5.737, 5.829, 16.411], [7.471, 2.328, 23.949], [5.545, 2.597, 16.736], [5.374, 7.566, 19.589], [0.78, 9.33, 22.429], [4.278, 0.501, 19.823], [7.144, 4.08, 22.135], [9.362, 9.593, 15.313], [5.438, 4.362, 17.961], [7.758, 8.046, 19.273], [7.141, 7.578, 22.142], [3.367, 4.08, 23.536], [9.913, 5.828, 23.897], [8.617, 4.078, 23.525], [0.741, 9.181, 20.323], [0.82, 5.67, 16.487], [4.664, 5.831, 23.912], [5.92, 9.505, 20.327], [2.221, 5.831, 23.957], [0.685, 4.098, 19.419], [3.682, 6.374, 19.53], [9.5, 5.054, 18.87], [4.666, 9.333, 23.906], [6.027, 5.828, 22.433], [8.975, 1.977, 11.925], [4.122, 2.533, 12.702], [2.475, 0.579, 12.376], [8.872, 0.556, 19.32], [7.956, 0.758, 15.616], [5.463, 7.602, 17.54], [9.573, 7.04, 19.598], [0.596, 3.297, 17.497], [5.21, 9.609, 16.395], [4.068, 4.314, 13.602], [3.371, 2.386, 16.718], [5.483, 0.461, 18.204], [5.281, 4.052, 15.395], [7.94, 7.922, 15.606], [1.72, 0.767, 14.925], [6.21, 4.691, 12.446], [7.625, 0.911, 13.491], [0.942, 5.977, 20.346], [9.205, 4.387, 16.733], [8.001, 5.677, 13.121]]}, "structure_after_r2SCAN": {"cell_angstrom": [10.5, 10.5, 29.0], "elements": "Si Si O O Si O Si O Si Si O O O O O O Si O O Si O O Si O O O O O Si O O O O Si O O Si Si O O Si O Si Si O O Si Si O O O O O O Si O O O O O O O Si O O Si O Si Si O O Si O O O Hf Hf O Hf Hf O Hf Hf O O O O O O Hf O O O O O O O O O Hf Hf O O O Hf Hf O O O Hf O O O O Hf O Hf O O Hf Hf O Hf Hf Hf Hf O O O O O Hf O Hf O O O O O Hf O O O Hf Lu O O O Lu O Lu O Lu Lu O O O Lu O O O O Ho Ho", "tags": "10101111000111100010000110110000000110011110001110101001110001100001000111221222111212212211122122212112111212222121112212112121112222112121112211111111111111111111", "positions_angstrom": [[0.681, 4.111, 13.628], [3.743, 7.962, 6.079], [1.322, 8.406, 14.797], [6.683, 7.696, 7.974], [10.264, 4.863, 10.865], [1.186, 7.853, 9.384], [7.767, 9.7, 10.684], [2.708, 5.621, 9.142], [7.82, 4.75, 7.132], [2.595, 2.684, 7.408], [5.491, 1.182, 6.245], [0.329, 10.28, 13.148], [2.073, 4.247, 14.518], [7.291, 9.218, 12.188], [6.408, 9.609, 9.785], [7.615, 5.301, 8.65], [2.109, 6.927, 8.388], [10.08, 1.79, 8.245], [6.172, 6.581, 10.454], [6.416, 6.373, 8.858], [4.412, 10.348, 8.207], [3.906, 3.559, 7.727], [4.159, 0.345, 6.671], [9.417, 7.812, 13.823], [4.078, 5.951, 12.226], [9.396, 4.462, 6.968], [5.202, 0.228, 13.018], [4.562, 0.913, 10.622], [6.806, 7.455, 6.362], [1.114, 6.364, 7.256], [6.284, 1.548, 8.742], [2.072, 2.208, 8.844], [2.573, 7.153, 5.227], [4.028, 4.717, 8.848], [5.128, 5.672, 8.195], [0.269, 3.958, 9.643], [10.042, 7.801, 9.486], [6.64, 1.864, 7.176], [7.368, 5.939, 6.106], [9.813, 4.612, 14.403], [1.394, 1.015, 13.414], [0.815, 4.876, 12.177], [10.459, 9.05, 14.186], [9.496, 8.738, 6.434], [3.752, 9.564, 5.779], [1.523, 3.654, 6.735], [4.196, 1.203, 12.166], [0.558, 2.341, 9.421], [4.725, 4.328, 10.266], [0.493, 5.216, 5.039], [8.949, 4.236, 11.62], [6.892, 3.44, 6.899], [0.467, 2.448, 13.343], [9.544, 8.254, 7.995], [1.056, 6.641, 5.664], [9.857, 6.355, 10.316], [9.061, 8.746, 10.376], [0.28, 1.645, 10.811], [3.296, 7.754, 7.643], [2.926, 1.389, 6.518], [8.011, 1.134, 6.779], [8.124, 0.74, 10.716], [6.718, 10.258, 13.291], [10.473, 7.84, 5.482], [5.292, 7.533, 5.746], [9.605, 1.288, 6.751], [10.063, 10.273, 6.369], [5.418, 0.338, 9.382], [0.107, 3.94, 6.031], [7.954, 8.522, 5.892], [10.096, 2.412, 5.642], [5.306, 5.463, 11.323], [6.648, 9.404, 14.685], [6.211, 6.181, 20.301], [2.114, 4.499, 22.137], [8.834, 0.998, 23.519], [2.494, 4.52, 16.64], [4.833, 8.004, 21.943], [3.587, 1.0, 23.528], [6.248, 2.749, 22.418], [3.301, 9.656, 16.602], [2.425, 0.964, 16.824], [7.629, 10.386, 18.91], [10.085, 4.502, 21.932], [2.775, 1.178, 18.984], [10.084, 1.001, 21.936], [4.883, 2.753, 23.895], [3.948, 9.342, 19.59], [4.833, 1.004, 21.94], [1.001, 6.25, 22.418], [1.354, 8.035, 18.216], [6.796, 6.667, 14.656], [0.88, 2.752, 20.298], [10.082, 8.001, 21.933], [2.114, 8.002, 22.138], [6.077, 1.327, 15.61], [10.132, 2.752, 23.893], [7.692, 9.751, 23.942], [7.691, 6.246, 23.947], [2.186, 7.701, 16.39], [6.248, 9.75, 22.42], [7.653, 9.993, 16.987], [2.909, 4.579, 18.773], [2.441, 2.75, 23.954], [2.463, 8.071, 19.875], [0.612, 0.914, 19.492], [3.698, 6.276, 16.25], [2.442, 9.751, 23.953], [0.642, 0.705, 17.549], [3.586, 8.0, 23.53], [7.363, 1.0, 22.127], [4.833, 4.507, 21.943], [2.113, 1.0, 22.14], [7.945, 2.981, 16.651], [1.001, 2.75, 22.422], [5.321, 2.804, 20.131], [4.775, 4.761, 19.714], [7.993, 6.334, 16.842], [10.133, 9.746, 23.893], [8.837, 7.996, 23.519], [5.976, 6.101, 16.393], [7.69, 2.748, 23.942], [5.843, 2.872, 16.762], [5.642, 7.968, 19.549], [1.0, 9.749, 22.421], [4.54, 0.913, 19.819], [7.364, 4.5, 22.128], [9.621, 9.794, 15.368], [5.724, 4.672, 17.972], [8.009, 8.461, 19.261], [7.36, 7.998, 22.135], [3.586, 4.5, 23.529], [10.132, 6.247, 23.89], [8.836, 4.497, 23.518], [0.985, 9.579, 20.303], [1.081, 6.015, 16.486], [4.883, 6.251, 23.904], [6.177, 9.923, 20.311], [2.44, 6.251, 23.949], [0.953, 4.508, 19.406], [3.942, 6.77, 19.514], [9.789, 5.476, 18.833], [4.885, 9.752, 23.899], [6.246, 6.248, 22.426], [9.07, 2.028, 11.923], [4.342, 2.69, 12.696], [2.634, 0.79, 12.427], [9.133, 0.952, 19.315], [8.277, 1.061, 15.613], [5.725, 7.946, 17.501], [9.854, 7.47, 19.543], [0.838, 3.666, 17.512], [5.448, 9.945, 16.4], [4.264, 4.45, 13.648], [3.626, 2.706, 16.694], [5.752, 0.904, 18.191], [5.533, 4.319, 15.421], [8.152, 8.172, 15.623], [1.876, 1.065, 14.946], [6.338, 4.874, 12.451], [7.832, 0.974, 13.511], [1.2, 6.387, 20.341], [9.451, 4.727, 16.729], [8.149, 5.884, 13.057]]}, "notes_on_the_results": {"known_limit": "Where our DFT code holds a lanthanide's 4f shell in the core, it uses pslibrary's PAW files with an added f projector. That projector was set by agreement with VASP, so a repeat in VASP isn't wholly independent. "}, "run_times": ["melt and quench of 2 cells with the learned potential PET-MAD, 64 runs (164 atoms): 2,231 to 6,120 s each on 4 vCPUs (AMD EPYC, Intel Xeon).", "r²SCAN relaxation in our DFT code, 128 runs (164 atoms): 119 to 1,340 s each on 16 vCPUs (AMD EPYC, Intel Xeon).", "HSE06 single point in our DFT code, 4 runs (164 atoms): 562 to 1,025 s each on 16 vCPUs (AMD EPYC, Intel Xeon)."]}